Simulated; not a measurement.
{"formula": "Ba3PuTe4", "space_group": "Cmmm", "property": "band gap", "method": {"name": "HSE06, without phonons or spin–orbit coupling", "program": "dft"}, "notes": ["HSE06 exaggerates a metal's splitting of the spins, and can make a half-metal of one that really has no such gap, or no moments.", "The calculation keeps the crystal's symmetry, so it could miss a gap that needs orbitals or charges to order, or atoms to pair.", "The remaining notes are on the crystal's structure and ground state.", "A partly filled 5f shell has several states in r²SCAN, and a calculation can end in one that is up to 0.1 eV per atom above the lowest, with another gap and another ranking of the magnetic orders. In our tests, r²SCAN's volumes for metals with moments on plutonium ran from 6% too small to 10% too large.", "The ground state's moments on plutonium are the spins alone, without the orbital moments that spin–orbit coupling brings. The real moments on plutonium, and their order, may be quite different, and in many such metals they vanish.", "DFT can miss strong correlation in the 5f bands of plutonium, so the real states at the Fermi level may be quite different.", "r²SCAN+rVV10 can give a metal moments that are too large, or that the real one lacks, and can choose the wrong order."], "caution": "Some of these results are doubtful; see the notes after them.", "structure": {"cell": {"a": 9.729, "b": 13.702, "c": 4.818}, "sites": [["Ba", "2a", 0, 0, 0], ["Ba", "4f", 0.25, 0.25, 0.5], ["Pu", "2b", 0.5, 0, 0], ["Te", "4h", 0.2675, 0, 0.5], ["Te", "4i", 0, 0.259, 0]], "relaxed_in": "r²SCAN+rVV10", "starting_structure": "a calculated one from the Alexandria database"}, "values": {"band_gap_eV": 0.0, "gap_of_one_spin_eV": 2.2}, "ground_state": {"method": "r²SCAN+rVV10", "program": "dft", "energy_above_hull_meV_per_atom": 46, "band_gap_eV": 0.0, "band_gap_with_spin_orbit_eV": 0.0, "magnetic_order": "ferromagnetic"}, "notes_on_the_results": {"notes": ["It is a half-metal in HSE06: the minority spin has a gap of 2.20 eV, with the Fermi level about 2.0 eV above the gap's lower edge.", "HSE06's state is the lower of two that were found with the d or f orbitals filled differently, by 3 meV per atom.", "In r²SCAN+rVV10 it isn't a half-metal.", "The remaining notes are on the crystal's structure and ground state.", "Spin–orbit coupling takes the ground state's density of states at the Fermi level from 0.43 to 0.71 per eV per atom. So large a change may come from a sharp peak, and is then unreliable."], "on_the_method": {"known_error": "In our tests HSE06 and r²SCAN disagreed on which magnets are half-metals, as on Co₂MnSi and Co₂FeSi, and we have no test of one spin's gap against measurement."}}, "run_times": {"this_property": ["HSE06 single point with band energies (8 atoms, 54 k-points, bands at 9 k-points, spin-polarised): 8.0 min on 16 vCPUs (Intel Xeon).", "HSE06 single point with band energies (8 atoms, 54 k-points, bands at 9 k-points, spin-polarised): 7.6 min on 32 vCPUs (Intel Xeon).", "PBEsol+U single point, 3 runs (8 atoms, 12 k-points, spin-polarised): 11 to 21 s each on 4 vCPUs (Intel Xeon), summing to 46 s.", "PBEsol+U search for the lowest filling of the orbitals (8 atoms, 12 k-points, spin-polarised, light settings): 81 s on 4 vCPUs (Intel Xeon).", "Together these used 6.3 vCPU-hours."]}}